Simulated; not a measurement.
{"film": "amorphous InGaZnO₄ (cooled at 3 K/ps)", "defect": "one added F", "series": "Added F atoms in amorphous InGaZnO₄ (cooled at 3 K/ps), from site to site", "method": "Plane-wave PAW DFT in our DFT code, at the one k-point (¼, ¼, ¼) and at the film's own fixed lattice. r²SCAN found the structures, with the middle of a smooth cutoff at 330 eV in the searches and then at 540 eV. HSE06, DD-PBE0 and HISS are single points at those structures, at 510 eV. DD-PBE0 has 1/ε∞ = 0.275 of exact exchange, by the film's calculated ε∞, and HISS is a double range-separated hybrid. An even number of electrons was relaxed without spin, and then tested for a lower magnetic state in r²SCAN, but not in the hybrids. \"HSE06, relaxed\" is no single point, but has each structure converged again in HSE06. At each charge DFT relaxed starting structures about the site. Where a first round of those gave a form of the wanted sort, with an even number of electrons, a learned potential proposed more. The lowest form of that sort was taken, which needn't be the lowest in the cell. Where hops were searched, it then settled, step by step, into any lower minimum that it reaches with its charge kept, either over less than 0.2 eV or, if that minimum is no hop away, by a way no higher than its lowest hop. The film wasn't annealed about it. Only the ion F⁻ was searched, between the film's atoms or in the place of an O that it pushes out. The first starts lay within about 3.5 Å of the chosen O, and were followed wherever they relaxed to. A formation energy has the Fermi level at the same method's conduction edge, counts F from ½F₂ at rest, and has Kumagai and Oba's correction for a charge's images. The edges are from a 2×2×2 mesh through Γ. Electrons that spread over more than a quarter of the atoms are the band's, and give no value. Atoms' charges and spins, lengths and harmonic wavenumbers are r²SCAN's, the last with all but the defect's own atoms held. A free energy adds the ideal gases, those atoms' modes and an O₂'s spin states, less the chosen O's three modes for each O of the film that those atoms include or replace, and no other change in the film's vibrations or edges. To see whether the glass itself had relaxed, each of r²SCAN's forms was undone and relaxed, which can miss a gain. A form one hop away wasn't, and may include one. It's the end of a hop that was recorded, and others may end lower. In, Ga and Zn count as bonded to O, F or N within 2.65, 2.35 and 2.5 Å, and to Cl within 0.35 more. Two anions are bonded within 2.1 Å, or 2.3 with Cl. A metal's count of O leaves out an added O₂. Its bond to O is broken or made if it passes that length by 0.15 Å on both sides. Coordinates are in Å from the middle of the defect's anions, or from the O that has most of a lone hole, as are a form's distances to the chosen site and to other forms. The film's change leaves out any atom that is added or taken out, with its bonds.", "film's_making": "The film is modelled by 8 cubic, periodic and stoichiometric cells of 168 atoms, with no surface and no hydrogen of their own. A learned potential cooled each from a melt, at 3 K/ps from 1,900 to 700 K, at no pressure. r²SCAN relaxed the cells to zero pressure, though a cube keeps a shear stress of about 1 GPa, and aged them: it put a vacancy (neutral, and +2) or a proton at each O, or a hydride beside each metal atom, relaxed, undid that and relaxed again, and kept any form that was over 0.04 eV lower with no O–O or metal–metal bond. A wider search can still find lower ones. A sputtered or ALD film isn't made so, and its structure may differ.", "known_errors": "At 30 sites of ten such defects in three compositions, r²SCAN's search was repeated with up to twice the starts and other random shakes. Of their 55 forms, 51 kept their energy within 0.05 eV. The other four differed by 0.3 to 0.5 eV (20 to 35% of r²SCAN's mean gap), two each way, so a search can miss a lower form. In cells four times as large, relaxed again in r²SCAN at the lower cutoff and with no new search, 55 formation energies moved by 0.13 eV, and 39 levels by 0.12 (root mean squares; both about 9% of that gap). Those of charged added O, of two holes and of two trapped electrons moved by up to 0.5. At the same structures, 16 r²SCAN levels differed in VASP by 0.04 eV, and 47 formation energies by 0.08 (root mean squares; 3 and 6% of that gap).", "lab_check": "No energy or level of this defect in an amorphous film was compared with a measurement, so those and their trends with composition are unchecked. In crystals, the enthalpies of making ZnF₂ and GaF₃ from their metals' oxides and F₂, with O₂ given off, were compared with measured ones, at 298 K and with r²SCAN's harmonic modes. HSE06's were 2.5% off (0.05 eV for each F; a root mean square), within our bar of 0.2 eV, r²SCAN's and DD-PBE0's 3%, and HISS's 6%. HSE06's gap of amorphous InGaZnO₄ is 21% under measured ones, and DD-PBE0's and HISS's are 8 to 9% over.", "cell": {"atoms": "In24 Ga24 Zn24 O96", "side_Å": 12.86, "film's_density_g/cm³": 5.88}, "site": "cell 1, site 120, an O that was chosen at random, apart from its cell's others", "cell's_gap_eV": {"r²SCAN": 1.43, "HSE06": 2.54, "DD-PBE0": 3.48, "HISS": 3.46, "HSE06, relaxed": 2.58}, "calculated_static_permittivity_in_the_correction": 12.8, "charges": [{"charge": "−1", "starting_structures": "45", "it_is": "a fluoride ion", "its_anions": [{"atom": "F", "its_metals_(and_how_many_O_each_has)": "In at 2.15 Å (5 O), In at 2.24 Å (6 O), In at 2.29 Å (5 O)", "Bader_charge_e": -0.8}], "from_the_chosen_site_Å": 4.77, "film's_change": {"furthest_move": "O by 1.01 Å", "move_over_0.5_Å": "5 O and 1 In", "bonds_broken": "2 In–O and 2 Ga–O", "bonds_made": "3 In–O, 1 Ga–O and 2 Zn–O"}, "atoms_within_3.5_Å_xyz": "F 0.00 0.00 0.00; In -1.95 0.87 0.24; In 1.99 -0.27 0.99; In -0.01 -1.77 -1.45; O 1.48 -2.13 0.10; O -1.21 -2.31 0.33; O 2.08 1.61 -0.15; O -1.78 0.88 -1.86; Ga 0.95 2.58 0.90; O 1.31 1.32 2.25; O -0.76 2.84 0.17; O -1.75 0.67 2.29; O 1.38 -0.74 -2.59; O 0.73 -1.57 2.67; Ga 0.14 -2.85 1.50", "its_own_atoms'_wavenumbers_cm⁻¹": [415, 293, 211], "formation_energy_eV": {"r²SCAN": -3.21, "HSE06": -3.08, "DD-PBE0": -3.52, "HISS": -3.71, "HSE06, relaxed": -3.09}, "of_which_the_images'_correction_in_r²SCAN_eV": 0.11, "to_add_for_a_free_energy_eV": {"against": "1 bar of F₂"}}], "note_on_the_runs": "A run of rough relaxations has up to four, with the time of all and the steps of the longest.", "run_times": ["rough r²SCAN relaxations of a search, in our DFT code, 14 runs (168 to 169 atoms): 166 to 3,067 s each on 4 vCPUs (AMD EPYC, Intel Xeon).", "relaxations with a learned potential, and not DFT (169 atoms): 7 s on one shared H100.", "r²SCAN relaxation and single point, in our DFT code, 2 runs (168 to 169 atoms): 240 to 377 s each on 8 vCPUs (AMD EPYC, Intel Xeon).", "single points in HSE06, DD-PBE0, HISS, with the search for lower states, in our DFT code (169 atoms): 43 s on one H100.", "HSE06 relaxation and single point, in our DFT code (169 atoms): 32 s on one H100.", "r²SCAN force constants by finite differences, in our DFT code, 2 runs (168 to 169 atoms): 147 to 227 s each on 8 vCPUs (AMD EPYC).", "the molecule F₂ in each method, with its modes, in our DFT code (2 atoms): 213 s on 8 vCPUs (Intel Xeon).", "rough r²SCAN relaxations of a search, in our DFT code (168 atoms): 59 s on 8 vCPUs (AMD EPYC).", "single points in HSE06, DD-PBE0, HISS, with the search for lower states, in our DFT code (168 atoms): 66 s on one H200.", "HSE06 relaxation and single point, in our DFT code (168 atoms): 23 s on one H200.", "single points in r²SCAN, HSE06, DD-PBE0, HISS, with the search for lower states, in our DFT code (168 atoms): 127 s on one H200.", "single points in HSE06, with the search for lower states, in our DFT code (168 atoms): 34 s on one H200."]}